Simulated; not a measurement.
{"formula": "Sr2YMnO5", "space_group": "Cmc2_1", "property": "spontaneous polarisation and its reversal", "method": {"name": "r²SCAN+U (U = 1.7 eV on Mn), by the Berry phase along a path from a relaxed non-polar structure, at 0 K", "program": "The DFT code, with our own scripts for that structure, the path, the branch and the barrier", "known_error": "In our tests on 22 ferroelectric phases, the polarisation at 0 K was typically 28% from the one measured at finite temperature and usually too high, by half or more in all five with barriers under 5 meV per atom. At worst it was 6.6 times the measured one in SrBi₂Ta₂O₉ and 3.5 times in Sn₂P₂S₆, or 1.9 and 2.3 times other published values, which we took up only after seeing those misses. No measurement tests the barrier or the field."}, "notes": ["The polarisation is the change from the reference, a non-polar structure halfway to the reversed crystal, on the one branch that the Berry phase follows over 11 points of a path from there to the crystal, which are interpolated and not relaxed. It is the charge that this route carries, and one that moves other atoms, or turns whole molecules, can give another size or the opposite sign.", "The shifts of the crystal's sites run from the reference to the crystal, and are measured from the mean of the O atoms.", "The reference is the top of the path. Another route could be easier.", "References were sought only in the cell of the crystal's magnetic order. An antipolar order that needs a larger cell wasn't tried, and could lie far lower, even below the crystal.", "The remaining notes are on the crystal's structure and ground state.", "In our tests on oxides, the gap in r²SCAN with a U missed measured ones by 0.5 eV on average, and was about as often too wide as too narrow.", "r²SCAN+U can choose the wrong magnetic order, or give one to a crystal that really has none."], "caution": "Some of these results are doubtful; see the notes after them.", "values": {"spontaneous_polarisation_μC_per_cm2": 49.8, "switching_barrier_upper_bound_meV_per_atom": 101, "polar_well_depth_upper_bound_meV_per_atom": null, "ideal_switching_field_upper_bound_MV_per_cm": null, "its_components_along_the_axes_μC_per_cm2": {"c": 49.8}, "quanta_between_branches_μC_per_cm2": {"c": 69.9}, "shifts_along_the_polarisation_Å": {"Sr1": 0.56, "Sr2": 0.08, "Y": -0.03, "Mn": 0.86, "O1": -0.15, "O2": 0.03, "O3": -0.17, "O4": 0.4, "O5": -0.1}, "reference_band_gap_eV": 0.91, "reference_energy_above_the_crystal_meV_per_atom": null, "reference_structure": {"space_group": "Cmcm", "cell": {"a": 3.515, "b": 14.1, "c": 10.22}, "sites": [["Sr", "8f", 0, 0.3805, 0.0403], ["Y", "4c", 0, 0.7203, 0.25], ["Mn", "4c", 0, 0.015, 0.25], ["O", "4a", 0, 0, 0], ["O", "4c", 0, 0.5477, 0.25], ["O", "4c", 0, 0.8796, 0.25], ["O", "8f", 0, 0.2035, 0.1124]]}}, "structure": {"cell": {"a": 3.452, "b": 13.289, "c": 11.279}, "sites": [["Sr", "4a", 0, 0.0896, 0], ["Sr", "4a", 0, 0.149, 0.3767], ["Y", "4a", 0, 0.2107, 0.657], ["Mn", "4a", 0, 0.4782, 0.2365], ["O", "4a", 0, 0.0456, 0.6462], ["O", "4a", 0, 0.2726, 0.0252], ["O", "4a", 0, 0.3322, 0.2823], ["O", "4a", 0, 0.3789, 0.6951], ["O", "4a", 0, 0.4858, 0.9006]], "relaxed_in": "r²SCAN+U (U = 1.7 eV on Mn)", "starting_structure": "a calculated one from the Alexandria database"}, "ground_state": {"method": "r²SCAN+U", "program": "dft", "energy_above_hull_meV_per_atom": 92, "magnetic_order": "antiferromagnetic"}, "notes_on_the_results": {"notes": ["Those differ slightly, which adds to the error of any difference between the runs, and can by itself fail a check.", "Relaxed with its symmetry held, the reference came out 101 meV per atom above the crystal. It is given with its own axes, origin and order of sites.", "The ideal field, which is too unsure to be given as a value, came out as 41.4 MV/cm, from the path's steepest slope of the energy against the polarisation, with the whole crystal turning over at once. Real crystals switch at far lower fields, by moving the walls between domains, if they don't break down first.", "The path has a gap at every point that was calculated.", "With a U this crystal's electrons have several states, which weren't searched again in the reference. That could therefore lie lower, so its energy, the well's depth and the field aren't given as values. Where a reference slides back into the crystal, it is relaxed again from a symmetric filling of the orbitals, which can leave it tens of meV per atom too high."]}, "run_times": {"this_property": ["r²SCAN+U relaxation, 2 runs (36 atoms, spin-polarised): 21 s (40 k-points, 2 steps) and 64 s (18 k-points, 10 steps) on 16 vCPUs.", "r²SCAN+U single point (36 atoms, 90 k-points, spin-polarised): 32 s on 16 vCPUs (AMD EPYC).", "r²SCAN+U single point with band energies, 3 runs (36 atoms, 90 k-points, spin-polarised): from 36 s (bands at 11 k-points) to 3.3 min (bands at 101 k-points) on 16 vCPUs, summing to 6.3 min.", "r²SCAN+U single point with Berry-phase polarisation, 10 runs (36 atoms, 48 k-points, spin-polarised): 97 s to 5.2 min each on 16 vCPUs, summing to 25 min.", "r²SCAN+U single point with Berry-phase polarisation, 3 runs (36 atoms, 48 k-points, spin-polarised): 20 to 40 s each on 16 vCPUs, summing to 83 s.", "Together these used 9.3 vCPU-hours."]}}